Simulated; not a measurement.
{"formula": "BaPd(SO4)2", "space_group": "C2/m", "property": "elastic stiffness", "method": {"name": "r²SCAN, from the stresses under strains of about 1% with the atoms relaxed, at 0 K", "program": "dft", "known_error": "In our tests of r²SCAN on semiconductors and insulators without moments, the bulk modulus was typically 6% from the measured one (167 crystals), and the shear modulus 4%, mostly too high (57)."}, "notes": ["The constants are the independent ones, in Voigt's notation, with x along a and y in the plane of a and b.", "The first three moduli are a polycrystal's, as Hill's means of Reuss's and Voigt's bounds, and they give the sound speeds and the Debye temperature. The hydrostatic bulk modulus is a single crystal's, in the limit of zero pressure. The minimum conductivity is Cahill's estimate of what vibrations alone would carry in the same solid fully disordered, at high temperature, and isn't the crystal's.", "An elastically stable crystal can still have unstable vibrations.", "The remaining notes are on the crystal's structure and ground state.", "In our tests on compounds of Rh, Ir, Pd, Pt or Au with oxygen or a halogen, the gap in r²SCAN was typically 30 to 50% narrower than HSE06's, which may itself be too wide."], "caution": "Some of these results are doubtful; see the notes after them.", "structure": {"cell": {"a": 10.408, "b": 5.069, "c": 8.14, "beta": 118.7}, "sites": [["Ba", "2a", 0, 0, 0], ["Pd", "2c", 0, 0, 0.5], ["S", "4i", 0.406, 0, 0.232], ["O", "4i", 0.285, 0, 0.2724], ["O", "4i", 0.3637, 0, 0.0317], ["O", "8j", 0.0027, 0.2606, 0.314]], "relaxed_in": "r²SCAN", "starting_structure": "a calculated one from the Alexandria database"}, "values": {"bulk_modulus_GPa": 31.8, "shear_modulus_GPa": 13.6, "young_modulus_GPa": 35.7, "poisson_ratio": 0.31, "elastically_stable": true, "elastic_constants_GPa": {"C11": 21.9, "C12": 17.9, "C13": 18.8, "C22": 158, "C23": 39.6, "C33": 51.0, "C44": 24.1, "C55": 14.9, "C66": 8.9, "C15": 3.5, "C25": -10.5, "C35": -11.3, "C46": -9.7}, "density_g_per_cm3": 3.84, "hydrostatic_bulk_modulus_GPa": 21.1, "bulk_modulus_bounds_GPa": [21.1, 42.6], "shear_modulus_bounds_GPa": [7.3, 19.9], "universal_anisotropy_index": 9.6, "bulk_over_shear_modulus": 2.34, "young_moduli_along_x_y_z_GPa": [10.1, 125, 19.7], "linear_compressibilities_along_x_y_z_per_TPa": [48.2, 0.35, -1.05], "longitudinal_sound_speed_km_per_s": 3.61, "transverse_sound_speed_km_per_s": 1.88, "mean_sound_speed_km_per_s": 2.11, "debye_temperature_K": 250, "minimum_lattice_thermal_conductivity_W_per_m_K": 0.65}, "ground_state": {"method": "r²SCAN", "program": "dft", "energy_above_hull_meV_per_atom": 25, "magnetic_order": "none"}, "notes_on_the_results": {"notes": ["The crystal is so anisotropic that its polycrystal's moduli are only a rough guide."]}, "run_times": {"this_property": ["r²SCAN relaxation in a fixed cell for the elastic constants, 9 runs (12 atoms, 100 k-points): from 11 s to 24 s (both of those: 6 steps) on 16 vCPUs (AMD EPYC), summing to 2.6 min."]}}